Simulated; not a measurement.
{"formula": "Ca3RhGa2", "space_group": "Pnma", "property": "Bader charges", "method": {"name": "r²SCAN, with Bader's analysis of the density", "program": "our DFT code", "known_error": "In our tests on over 100 crystals, our DFT code's and VASP's mean charges of an element differed by 0.01 e in the median, and by about 0.3 e at most, in perchlorates, where our DFT code's match a calculation with all the electrons."}, "notes": ["Sites are numbered by element in the order of the structure's list, and are given only where an element's atoms differ by 0.05 e or more.", "A Bader charge is not an oxidation state: in a salt it's usually smaller, and in an alloy it also counts how the atoms share the space.", "Our own script averages the atoms' charges, and gives any maximum of the density on a bond between two like atoms of a non-metal or metalloid to those atoms.", "Electrons between the atoms, as in an electride, count as an atom's unless the density has a maximum there."], "values": {"mean_charges_e": {"Ca": 1.33, "Rh": -1.62, "Ga": -1.18}, "charges_of_unlike_sites_e": {"Ga1": -1.52, "Ga2": -0.84}, "mean_basin_volumes_Å3": {"Ca": 16.4, "Rh": 31.1, "Ga": 37.3}}, "structure": {"cell": {"a": 11.921, "b": 4.196, "c": 12.381}, "sites": [["Ca", "4c", 0.059, 0.25, 0.1195], ["Ca", "4c", 0.2144, 0.25, 0.7912], ["Ca", "4c", 0.3861, 0.25, 0.0483], ["Rh", "4c", 0.1227, 0.25, 0.3613], ["Ga", "4c", 0.2951, 0.25, 0.482], ["Ga", "4c", 0.471, 0.25, 0.8096]], "relaxed_in": "r²SCAN", "starting_structure": "a calculated one from the Alexandria database"}, "ground_state": {"method": "r²SCAN", "program": "our DFT code", "energy_above_hull_meV_per_atom": 38, "magnetic_order": "none"}, "run_times": {"this_property": ["Our DFT code, r²SCAN single point with Bader charges (24 atoms, 144 k-points): 19 s on 16 vCPUs (AMD EPYC)."]}}